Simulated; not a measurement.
{"material": "amorphous HfO₂", "defect": "Zr in place of Hf", "method": "These results are calculated by density functional theory, in the hybrid HSE06 unless a key names another functional. The film is modelled by 6 periodic cells, with no surface, which were chosen from 12 for a low energy and a wide gap. First the learned potential PET-MAD-S 1.6 quenched them from the melt at about 70 K/ps, with springs to keep hot anions from pairing. r²SCAN then aged each by keeping whichever of over 100 local disturbances lowered it, and r²SCAN+rVV10 relaxed it to zero stress. Plain r²SCAN then relaxed its atoms once more. Each site is a random Hf atom of a cell. The film only relaxes about the defect, and isn't melted or annealed with it, so an impurity that was there during growth may be bonded otherwise. Our plane-wave PAW DFT code relaxed each charge at fixed volume and spin, first in r²SCAN (500 eV) from distorted starts and from the neighbouring charges' structures, and then in HSE06 (450 eV) from the best of those, at Γ. Spin–orbit coupling and zero-point motion are left out. Charged cells have Kumagai and Oba's correction, and vertical levels that of Gake et al., both in our own code, with the film's dielectric constants from perturbation theory in r²SCAN, at Γ in one to three of its cells.", "known_error": "In our tests, mostly on vacancies, H and main-group guests in oxides and nitrides, a site's thermodynamic level in HSE06 moved by 0.05 eV in VASP at the same structures (root mean square), by 0.2 in a cell four times as large, and by 0.2 with 60% more starts, which moved a mean of six sites by 0.1. Most hardly moved, and a few by 1 eV or more. Those starts moved HSE06's vertical levels by 0.4 eV, and formation energies in both HSE06 and r²SCAN by 0.2, apart from two sites in Si₃N₄. Where we compared them, HSE06's gaps of such cells lay from about 1.5 eV under measured ones (SiO₂ and AlN) to about 1 over (Nb₂O₅), so whether a level near an edge is in a real film's gap isn't settled.", "check_against_measurements": "In HSE06, eleven vertical levels in amorphous oxides were 0.9 eV from measured absorption, photoemission and detrapping energies (root mean square), which misses our bar of 0.6, though an absorption also has the attraction that these leave out. The error in a change was 1.2 eV, against 2.1 for predicting none. HSE06's thermodynamic levels in two silicate glasses failed against redox potentials in melts: under 80% of pairs were in order, and changes were worse than predicting none. A melt compensates each charge and these cells don't, and the errors follow the defect's charge, by about 1 eV for each unit.", "definitions": "A level is the Fermi level at which two relaxed charges are equal in energy, whatever barrier lies between them. A vertical level keeps the atoms of its first charge, and has no attraction between electron and hole. Each method's edges are its own highest filled and lowest empty levels of the same cell with nothing added. They can be tail states, and they and the film's own traps can lie on the miscoordinated atoms that a fast quench leaves. U is the level at which a charge gains an electron less that at which it loses one. It is given only at sites where every carrier is on or beside the defect, and the spin on the Zr changes in both steps with no bond between anions made or broken, so its mean needn't be the difference of the mean levels. A carrier counts as spread if under about half of it lies in a sphere of 15 atoms' volume. So small a cell can't hold a shallow, hydrogen-like state. A state with no unpaired electron is spin-restricted. Each method has its own state of each charge, which is the lowest that it found, except that one with a spread carrier has to be 0.7 eV lower to count, and one with a carrier trapped elsewhere 0.5 eV. Charges that weren't tried can be lower, as the film itself can trap further carriers. A bond is any contact within 0.45 Å of the covalent radii's sum that no third atom bridges at over 80°. Formation energies have the Fermi level at the method's own valence edge, and exchange atoms with ω-Zr and hcp Hf. They leave out what the glass itself gained, where undoing the defect shows a gain. If the Zr held all the change, its formal valence would be the charge plus 4. An atom's spin or share is that in its Voronoi cell.", "charges_tried": ["+1", "0", "−1"], "site": "6 of 6", "place_angstrom": [-0.33, 9.79, 8.67], "bonds_of_the_Hf_that_was_there_in_r2scan": "O at 1.96, O at 2.05, O at 2.08, O at 2.15, O at 2.26, O at 2.36, O at 2.39 Å", "the_host_cells_atoms_by_number_of_bonds_in_r2scan": {"Hf": {"5": 1, "6": 12, "7": 19, "8": 4}, "O": {"2": 3, "3": 42, "4": 25, "5": 2}}, "structure_before_relaxing_made_from_the_r2scan_host": {"lattice_angstrom": [[11.318, 0.218, -0.187], [0.216, 10.967, -0.018], [-0.187, -0.018, 10.689]], "positions_angstrom": {"Hf1": [10.1, 7.27, 6.88], "Hf2": [10.08, 7.34, -0.16], "Hf3": [4.22, 4.71, 1.27], "Hf4": [3.18, 8.56, 7.41], "Hf5": [4.3, 5.72, 5.97], "Hf6": [0.74, 1.91, 9.26], "Hf7": [3.31, 7.65, 10.53], "Hf8": [9.92, 6.94, 3.65], "Hf9": [4.31, 1.42, 3.61], "Hf10": [8.03, 4.73, 6.18], "Hf11": [7.99, 10.23, 10.1], "Hf12": [1.18, 5.61, 9.34], "Hf13": [7.8, 1.91, 4.42], "Hf14": [5.63, 3.45, 8.88], "Hf15": [8.94, 9.8, 5.06], "Hf16": [10.22, 3.78, 3.94], "Hf17": [8.78, 4.35, 9.51], "Hf18": [6.71, 10.39, 2.45], "Hf19": [6.57, 7.14, 8.35], "Hf20": [2.04, 3.28, 3.38], "Hf21": [1.45, 6.5, 2.17], "Hf22": [1.15, 5.49, 5.66], "Hf23": [7.9, 4.55, 2.11], "Hf24": [3.75, 8.6, 3.21], "Hf25": [6.62, 7.55, 4.53], "Hf26": [10.22, 2.08, 1.03], "Hf27": [1.9, 0.21, 1.03], "Hf28": [3.78, 1.9, 6.77], "Hf29": [4.54, -0.04, 9.56], "Hf30": [0.54, 1.5, 5.99], "Hf31": [6.94, 7.34, 1.05], "Hf32": [6.18, 10.42, 6.59], "Hf33": [1.08, 9.06, 5.13], "Hf34": [10.05, 9.96, 1.89], "Hf35": [8.76, 1.84, 7.6], "O36": [9.69, 5.17, 2.56], "O37": [3.11, 9.21, 5.15], "O38": [9.78, 5.43, 5.28], "O39": [1.72, 8.12, 3.36], "O40": [7.88, 0.41, 6.14], "O41": [3.01, 9.28, 1.21], "O42": [3.91, 9.16, 9.28], "O43": [-0.02, 0.03, 1.91], "O44": [1.46, 3.71, 9.03], "O45": [4.67, 6.93, 7.61], "O46": [5.22, 1.12, 5.49], "O47": [6.82, 5.11, 8.75], "O48": [8.09, 9.11, 1.48], "O49": [5.84, 8.35, 2.53], "O50": [0.67, 3.43, 5.29], "O51": [7.43, 2.56, 8.99], "O52": [6.85, 9.63, 4.55], "O53": [2.89, 4.73, 4.82], "O54": [10.83, 1.2, 7.48], "O55": [6.56, 8.44, 6.69], "O56": [8.64, 3.49, 0.59], "O57": [6.64, 10.46, 8.54], "O58": [4.18, 3.32, 2.84], "O59": [8.41, 6.46, 7.53], "O60": [6.31, 1.42, 3.07], "O61": [10.65, 7.96, 8.67], "O62": [4.65, 7.15, 4.48], "O63": [10.56, 7.67, 1.81], "O64": [8.84, 0.55, 0.82], "O65": [4.28, 10.51, 7.26], "O66": [7.81, 4.04, 4.18], "O67": [8.43, 6.07, 0.42], "O68": [6.09, 5.48, 1.71], "O69": [6.28, 10.68, 0.41], "O70": [13.85, 1.58, 2.38], "O71": [8.97, 2.56, 2.78], "O72": [8.68, 7.77, 5.19], "O73": [9.27, 3.87, 7.57], "O74": [4.69, 10.48, 3.01], "O75": [0.48, 5.53, 3.71], "O76": [0.31, 5.68, 7.47], "O77": [3.1, 5.57, 10.33], "O78": [8.67, 10.98, 3.39], "O79": [-0.68, 5.29, -0.74], "O80": [1.95, 1.55, 7.47], "O81": [4.43, 3.86, 7.11], "O82": [10.03, 2.55, 9.59], "O83": [2.17, 4.61, 1.87], "O84": [4.95, 3.51, 10.67], "O85": [4.87, 1.65, 8.45], "O86": [10.4, 9.15, 3.78], "O87": [9.76, 2.22, 5.3], "O88": [2.78, 1.97, 4.98], "O89": [3.51, 6.84, 1.9], "O90": [2.57, 6.8, 6.28], "O91": [0.65, 10.94, 4.84], "O92": [10.21, 9.42, -0.15], "O93": [1.0, 6.91, 0.3], "O94": [5.38, 7.29, 10.3], "O95": [8.98, 0.03, 8.69], "O96": [7.32, 2.83, 6.29], "O97": [11.37, 7.46, 5.24], "O98": [12.01, 2.19, 11.05], "O99": [2.2, 7.41, 8.86], "O100": [10.13, 9.39, 6.61], "O101": [0.15, 2.76, 2.81], "O102": [7.8, 8.15, 9.74], "O103": [3.03, 0.9, 10.38], "O104": [7.86, 6.76, 3.06], "O105": [1.33, 9.34, 7.2], "O106": [0.72, -0.22, 9.83], "O107": [6.39, 5.84, 5.77], "Zr108": [-0.33, 9.79, 8.67]}}, "gap_in_hse06_ev": 5.61, "gap_in_r2scan_ev": 4.49, "levels": [{"charges": "+1/0", "above_valence_edge_in_hse06_ev": 0.96, "below_conduction_edge_in_hse06_ev": 4.65, "above_valence_edge_in_r2scan_ev": 0.34, "notes_on_hse06": ["Here a carrier lies mainly on the film's atoms beyond the defect's first neighbours at charge +1, in a trap that the film has anyway or that the defect made."]}, {"charges": "0/−1", "above_valence_edge_in_hse06_ev": 5.03, "below_conduction_edge_in_hse06_ev": 0.58, "above_valence_edge_in_r2scan_ev": 4.18, "notes_on_hse06": ["Here a carrier lies mainly on the film's atoms beyond the defect's first neighbours at charge −1, in a trap that the film has anyway or that the defect made."]}], "states_in_hse06": [{"charge": "+1", "unpaired_electrons": 1, "carriers": "some trapped elsewhere in the film", "lowest_of_the_charges_tried_at_fermi_levels": "below 0.96 eV", "formation_energy_in_r2scan_ev": -0.23, "correction_included_in_hse06_ev": 0.01, "bonds_of_the_added_Zr": "O at 1.96, O at 2.04, O at 2.07, O at 2.17, O at 2.26, O at 2.40, O at 2.42 Å", "atoms_with_most_spin": [{"atom": "O98", "spin": 0.58, "from_the_added_atom_angstrom": 4.4, "bonds": "Hf at 2.08, Hf at 2.13, Hf at 2.38 Å"}, {"atom": "O82", "spin": 0.37, "from_the_added_atom_angstrom": 3.7, "bonds": "Hf at 2.13, Hf at 2.25, Hf at 2.31, Hf at 2.75 Å"}], "other_minima": [{"uncorrected_energy_over_this_in_hse06_ev": 0.27, "unpaired_electrons": 1}, {"uncorrected_energy_over_this_in_hse06_ev": 0.82, "unpaired_electrons": 1, "carriers": "on or beside the defect"}], "unpaired_electrons_tried_in_either_method": [1], "starts": {"HSE06": 3, "r²SCAN": 8}, "largest_force_ev_per_angstrom": 0.045, "relaxed_positions_of_atoms_that_moved_over_0.15_angstrom": {"Hf6": [1.01, 1.83, 9.18], "Hf14": [5.74, 3.37, 8.95], "Hf28": [3.72, 2.43, 6.59], "Hf29": [4.45, 0.02, 9.41], "O42": [3.72, 9.23, 9.39], "O44": [1.59, 3.68, 8.9], "O46": [5.05, 1.26, 5.53], "O53": [2.99, 4.35, 5.39], "O55": [6.69, 8.53, 6.74], "O57": [6.6, 10.67, 8.53], "O65": [4.33, 10.28, 7.32], "O70": [13.85, 1.67, 2.18], "O75": [0.71, 5.36, 3.77], "O80": [2.06, 1.58, 7.35], "O81": [4.71, 4.11, 7.29], "O82": [10.26, 2.56, 9.72], "O85": [4.69, 1.75, 8.27], "O88": [2.62, 1.84, 4.86], "O98": [11.93, 2.41, 11.0], "O103": [2.81, 0.96, 10.18]}}, {"charge": "0", "unpaired_electrons": 0, "lowest_of_the_charges_tried_at_fermi_levels": "above 0.96 eV and below 5.03 eV", "formation_energy_in_r2scan_ev": 0.11, "bonds_of_the_added_Zr": "O at 1.95, O at 2.06, O at 2.09, O at 2.16, O at 2.28, O at 2.35, O at 2.43 Å", "unpaired_electrons_tried_in_either_method": [0], "starts": {"HSE06": 1, "r²SCAN": 9}, "largest_force_ev_per_angstrom": 0.017}, {"charge": "−1", "unpaired_electrons": 1, "carriers": "some trapped elsewhere in the film", "lowest_of_the_charges_tried_at_fermi_levels": "above 5.03 eV", "formation_energy_in_r2scan_ev": 4.29, "correction_included_in_hse06_ev": 0.17, "bonds_of_the_added_Zr": "O at 1.96, O at 2.06, O at 2.08, O at 2.14, O at 2.25, O at 2.38, O at 2.45 Å", "atoms_with_most_spin": [{"atom": "Hf22", "spin": 0.28, "from_the_added_atom_angstrom": 5.4, "bonds": "O at 2.01, O at 2.08, O at 2.10, O at 2.10, O at 2.13, O at 2.18, O at 2.85 Å"}, {"atom": "Hf5", "spin": 0.2, "from_the_added_atom_angstrom": 6.6, "bonds": "O at 2.05, O at 2.07, O at 2.12, O at 2.13, O at 2.15, O at 2.21 Å"}], "other_minima": [{"uncorrected_energy_over_this_in_hse06_ev": 0.15, "unpaired_electrons": 1}], "unpaired_electrons_tried_in_either_method": [1], "starts": {"HSE06": 2, "r²SCAN": 7}, "largest_force_ev_per_angstrom": 0.01, "relaxed_positions_of_atoms_that_moved_over_0.15_angstrom": {"Hf28": [3.74, 2.1, 6.75], "O37": [3.09, 9.48, 4.92], "O65": [4.31, 10.33, 7.32], "O90": [2.51, 7.1, 6.12]}}]}